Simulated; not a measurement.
{"formula": "La2Fe2In", "space_group": "P4/mbm", "property": "magnetic ground state among collinear orders", "method": {"name": "r²SCAN", "program": "dft", "known_error": "On metals of V to Ni other than oxides and halides in our tests, it told rightly whether a magnet has a net moment or is an antiferromagnet in 82 of 96, made strong magnets' net moments 14% too large on average, and gave moments to 13 of 22 that have no magnetic order. Its competing phases and elements may have used any of our builds. Put on one zero, their energies agreed within 0.13 meV per atom in nine of ten, but about one magnetic run in fifty ended in another state."}, "notes": ["The moments are spins alone, and a site's is that within a sphere whose radius is about 0.4 of its atom's shortest bond.", "Moments that are too large can reverse the polarisation's sign, as they do in iron.", "r²SCAN puts the magnetic metals Cr, Fe and Co too low in energy beside many of their compounds, so one that has been made can seem unstable, most of all where that element is among its competing phases.", "In our tests r²SCAN made most magnetic metals' net moments too large, a few by over half. A weak moment can be several times too large, and even a large one may not be real."], "caution": "Some of these results are doubtful; see the notes after them.", "values": {"magnetic_order": "ferromagnetic", "kind_of_order_is_decided_in_this_method": true, "net_moment_μB_per_formula_unit": 3.94, "magnetisation_T": 0.38, "site_moments_μB": {"La": -0.24, "Fe": 2.57, "In": -0.07}, "spin_polarisation_at_fermi_level_percent": -2, "list_of_orders": [{"order": "parallel spins", "energy_meV_per_magnetic_atom": 0}, {"order": "spins opposed in none of the Fe–Fe pairs at 2.32 Å, all at 4.25 Å and none at 4.37 Å", "energy_meV_per_magnetic_atom": 19.4}, {"order": "spins opposed in none of the Fe–Fe pairs at 2.32 Å, none at 4.25 Å and half at 4.37 Å", "energy_meV_per_magnetic_atom": 34}, {"order": "spins opposed in none of the Fe–Fe pairs at 2.32 Å, none at 4.25 Å and all at 4.37 Å", "energy_meV_per_magnetic_atom": 63}, {"order": "spins opposed in all of the Fe–Fe pairs at 2.32 Å, half at 4.25 Å and none at 4.37 Å", "energy_meV_per_magnetic_atom": 271}]}, "structure": {"cell": {"a": 7.417, "c": 4.367}, "sites": [["La", "4g", 0.1821, 0.6821, 0], ["Fe", "4h", 0.3893, 0.8893, 0.5], ["In", "2b", 0, 0, 0.5]], "relaxed_in": "r²SCAN", "starting_structure": "a guess, made by putting other elements into a known structure and scaling its cell"}, "ground_state": {"method": "r²SCAN", "program": "dft", "energy_above_hull_meV_per_atom": 250}, "notes_on_the_results": {"notes": ["By their coarse meshes of k-points, the list's energies can be several meV off.", "The polarisation is averaged over about 0.1 eV, and is negative since it favours the minority spin.", "Another structure of this formula, one built by analogy with a form of La₂Ni₂In, in space group Pbam, lies 6 meV per atom below the crystal.", "This is the lowest state found from 18 collinear starts. The list's distances and energies, per Fe, are from rougher runs with fewer k-points, on the structure relaxed from parallel spins. With the two compared states relaxed and with the full k-points, the best other state lies 12.6 meV per Fe higher. The list leaves out further states, from +84 up.", "The best other state, which lay at +19.4 meV per Fe in the rougher runs, has relaxed into a structure that differs from the ground state's by a strain of up to 2.7%. A start with parallel spins that is relaxed from there reaches no clearly lower form."]}}